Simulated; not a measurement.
{"formula": "LiCo(CO3)2·4H2O", "space_group": "Cc", "property": "relaxed structure and formation energy", "method": {"name": "r²SCAN+U+rVV10 (U = 2.3 eV on Co)", "program": "dft", "known_error": "On molecular and organic crystals with hydrogen in our tests, none with a Hubbard U, it put 14 formation energies 0.1 eV per atom below their measured enthalpies, and made volumes 5% too small, on average. Its competing phases and elements may have used any of our builds. Put on one zero, their energies agreed within 0.13 meV per atom in nine of ten, but about one magnetic run in fifty ended in another state."}, "notes": ["DFT took every step of the relaxation. No distortion of lower symmetry was looked for, except any that an order of spins or orbitals brings, so the crystal may be unstable against one.", "The hull is built from a list of measured and predicted phases of these elements, in the same method. Most of those were relaxed by a learned potential and then loosely by DFT, which in a few left the potential's cell as it was.", "The energies of the metals with a U, and of O₂, F₂ and Cl₂, each have a shift that is fitted to measured formation enthalpies.", "The formation energy leaves out zero-point energy, which matters with so much hydrogen.", "A label such as H1 counts that element's sites, in the structure's order.", "The formation energy is relative to bcc Li, Co's fitted energy, H₂ molecules, graphite and O₂'s fitted energy.", "In a compound of low-spin Fe, Co or Ni without moments, the gap in r²SCAN+U+rVV10 can be too wide as well as too narrow."], "caution": "Some of these results are doubtful; see the notes after them.", "values": {"formation_energy_eV_per_atom": -1.289, "energy_above_hull_meV_per_atom": 29, "band_gap_eV": 3.35, "gap_is_direct": false, "least_direct_gap_eV": 3.46, "density_g_per_cm3": 1.96, "volume_Å3_per_atom": 9.92, "magnetic_order": "none", "list_of_orders": [{"order": "spins opposed in all of the Co–Co pairs at 4.99 Å and none at 9.29 Å (3.0 μB on Co)", "energy_meV_per_magnetic_atom": -20}, {"order": "spins opposed in all of the Co–Co pairs at 4.99 Å and all at 9.29 Å (3.0 μB on Co)", "energy_meV_per_magnetic_atom": -20}, {"order": "spins opposed in all of the Co–Co pairs at 4.99 Å and half at 9.29 Å (3.0 μB on Co)", "energy_meV_per_magnetic_atom": -20}, {"order": "spins opposed in half of the Co–Co pairs at 4.99 Å and none at 9.29 Å (3.0 μB on Co)", "energy_meV_per_magnetic_atom": -10.3}, {"order": "parallel spins (3.0 μB on Co)", "energy_meV_per_magnetic_atom": 0}], "dimensions_of_bonding": 2, "is_polar": true, "nearest_neighbours_Å": {"H–O": 0.97, "C–O": 1.26, "Co–O": 1.89, "Li–O": 1.9}, "neighbours": {"Li": "4 O at 1.90 to 1.98 Å [LiO₄ tetrahedron, angles 100 to 115°]", "Co": "6 O (2 at 1.89 and 4 at 1.92 Å) [CoO₆ octahedron, angles 69 to 100°]", "H1, H2, H3, H4 and H7": "1 O at 0.97 to 0.98 Å, facing 1 O at 1.80 to 1.90 Å (O–H···O 157 to 164°)", "H5, H6 and H8": "1 O at 0.98 to 0.99 Å, facing 1 O at 1.71 to 1.74 Å (O–H···O 164 to 169°)", "C1 and C2": "3 O at 1.26 to 1.30 Å", "O1, O4, O6 and O10": "2 H at 0.97 to 0.99 Å (102 to 109° apart) and 1 Li at 1.90 to 1.98 Å", "O2, O3, O5, O7, O8 and O9": "1 C at 1.26 to 1.30 Å and 1 Co at 1.89 to 1.92 Å (C–O–Co 88 to 129°)"}, "lowest_mixture_of_other_formulas": [{"formula": "H2O", "space_group": "R-3", "share_of_atoms": 0.477, "formation_energy_eV_per_atom": -1.085, "structure_is_from": "the Materials Project"}, {"formula": "LiHCO3", "space_group": "P-1", "share_of_atoms": 0.273, "formation_energy_eV_per_atom": -1.68, "structure_is_by_analogy": true}, {"formula": "CoCO3", "space_group": "R-3c", "share_of_atoms": 0.227, "formation_energy_eV_per_atom": -1.506, "structure_is_from": "the Materials Project"}, {"formula": "O2", "share_of_atoms": 0.023}], "energy_above_that_mixture_meV_per_atom": 29}, "structure": {"cell": {"a": 7.697, "b": 6.359, "c": 17.898, "beta": 85.31}, "sites": [["Li", "4a", -0.0361, 0.0242, -0.0077], ["Co", "4a", 0.1465, 0.3032, 0.7492], ["H", "4a", 0.0468, 0.4015, 0.997], ["H", "4a", 0.1139, 0.0568, 0.3694], ["H", "4a", 0.2436, 0.5047, 0.5915], ["H", "4a", 0.1365, -0.0392, 0.1036], ["H", "4a", 0.23, 0.2728, 0.0539], ["H", "4a", 0.267, 0.0673, 0.5301], ["H", "4a", 0.4203, 0.4136, 0.8636], ["H", "4a", 0.449, 0.1392, 0.4246], ["C", "4a", 0.3919, 0.4927, 0.7144], ["C", "4a", 0.4024, 0.0061, 0.2834], ["O", "4a", 0.01, 0.1109, 0.3978], ["O", "4a", 0.2631, 0.0922, 0.8031], ["O", "4a", 0.323, 0.3621, 0.6697], ["O", "4a", 0.1647, 0.0107, 0.0524], ["O", "4a", 0.3057, 0.5055, 0.7793], ["O", "4a", 0.2471, 0.4238, 0.0432], ["O", "4a", 0.4918, -0.0119, 0.2198], ["O", "4a", 0.4673, 0.1419, 0.3274], ["O", "4a", 0.5292, 0.4057, 0.1948], ["O", "4a", 0.4449, 0.1678, 0.4786]], "relaxed_in": "r²SCAN+U+rVV10 (U = 2.3 eV on Co)", "before_relaxation": {"source": "a calculated one from the Alexandria database", "space_group": "Cc", "cell": {"a": 7.722, "b": 6.982, "c": 18.216, "beta": 95.82}, "sites": [["Li", "4a", 0, 0.0586, 0], ["Co", "4a", 0.0874, 0.2825, 0.7467], ["H", "4a", 0.0793, 0.4039, 0.9946], ["H", "4a", 0.1149, 0.0215, 0.3777], ["H", "4a", 0.2643, 0.4846, 0.5816], ["H", "4a", 0.2703, 0.0157, 0.1091], ["H", "4a", 0.2971, 0.3081, 0.0498], ["H", "4a", 0.3232, 0.0267, 0.5289], ["H", "4a", 0.4193, 0.4376, 0.8694], ["H", "4a", 0.4442, 0.1394, 0.4253], ["C", "4a", 0.3263, 0.4828, 0.713], ["C", "4a", 0.3558, 0.0144, 0.2838], ["O", "4a", 0.0213, 0.0668, 0.4064], ["O", "4a", 0.2317, 0.0867, 0.8057], ["O", "4a", 0.2346, 0.3764, 0.6647], ["O", "4a", 0.2436, 0.0523, 0.0571], ["O", "4a", 0.2772, 0.4803, 0.779], ["O", "4a", 0.2874, 0.4457, 0.0358], ["O", "4a", 0.4012, 0.0112, 0.2171], ["O", "4a", 0.4464, 0.1296, 0.3292], ["O", "4a", 0.4539, 0.417, 0.1936], ["O", "4a", 0.4627, 0.1547, 0.4799]]}}, "notes_on_the_results": {"notes": ["The crystal's relaxation moved far from the starting structure.", "Through its 4 O, Li shares no corner. Through its 6 O, Co shares edges with 2 C, and corners with 2 C. Through its 3 O, each C shares an edge with 1 Co, and a corner with 1 Co.", "The strongest bonds, judged by their lengths, form layers and separate LiO₄H₈ groups, and the shortest contact between those is H–O at 1.71 Å. That joins two of one kind of part, and not parts of different kinds. Between atoms other than H it is O–O at 2.69 Å.", "Started from a learned potential's guess instead, DFT ends with 42 of the 44 atoms over 0.15 Å from the places that are given, by up to 1.17 Å for H, in a cell that is strained by up to 12%. That is 27 meV higher for all 44 atoms together, though on another k-mesh.", "No other structure of this formula was found to lie lower.", "This is the lowest state found from 14 collinear starts. The list's distances and energies, per Co, are from rougher runs with fewer k-points, on one structure close to the final one. With the two compared states relaxed and with the full k-points, this state lies 353 meV per Co below parallel spins. Of the final runs with clear moments, the lowest is antiferromagnetic, with moments of up to 2.9 μB, and lies 303 meV per Co above the ground state. The list leaves out further states, from 0.0 up.", "Occupations of the d shells' natural orbitals, out of 1 for each spin, with U = 2.3 eV on Co: Co, 1.00 × 2, 0.99, 0.33, 0.31 in both spins.", "The band gap is indirect, from Γ to the zone-boundary point k = (0.5, 0.5, 0.5). The least direct gap lies at the zone-boundary point k = (0.5, 0.5, 0.5). Here k is in the reciprocal axes of the conventional cell."]}, "run_times": {"relaxation_and_ground_state": ["The learned potential PET-OMat, first guess at the structure, which DFT may not use (44 atoms): 18 s on 4 vCPUs (AMD EPYC).", "r²SCAN+U+rVV10 single point, 31 runs: from 7 s (44 atoms, 24 k-points, light settings) to 2.1 min (88 atoms, 49 k-points, spin-polarised, light settings) on 16 vCPUs (Intel Xeon), summing to 24 min.", "r²SCAN+U+rVV10 search for the lowest filling of the orbitals, 3 runs (44 atoms, 9 k-points, spin-polarised, light settings): 85 s to 5.3 min each on 16 vCPUs (Intel Xeon), summing to 11 min.", "r²SCAN+U+rVV10 relaxation, 24 runs: from 16 s (44 atoms, 24 k-points, 2 steps) to 5.0 min (44 atoms, 24 k-points, spin-polarised, 24 steps) on 16 vCPUs, summing to 42 min.", "r²SCAN+U+rVV10 single point with band energies, 2 runs (44 atoms, 100 k-points): 47 s (bands at 64 k-points) and 51 s (bands at 34 k-points) on 16 vCPUs (Intel Xeon).", "Together these used 21 vCPU-hours."]}}